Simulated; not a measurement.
{"formula": "Mg2Ir5GaB2", "space_group": "P4/mbm", "property": "plasma frequency and Fermi velocity", "method": {"name": "r²SCAN", "program": "The DFT code and BoltzTraP2 26.3.1", "known_error": "In our tests on 28 metals, its plasma frequencies missed the measured ones by 13% in the median and were mostly too high, most of all in the magnets Fe and FeSn, at 1.7 and 2.6 times the measured."}, "notes": ["BoltzTraP2 interpolated the bands from 1380 irreducible k-points. The sums over the Fermi surface are at 300 K, without spin–orbit coupling. The plasma frequency is Drude's, unscreened. All electrons are taken to have one mean free path λ, which isn't calculated. Correlations that make electrons heavier are left out."], "structure": {"cell": {"a": 9.399, "c": 2.926}, "sites": [["Mg", "4g", 0.1762, 0.6762, 0], ["Ir", "2c", 0, 0.5, 0.5], ["Ir", "8j", 0.0717, 0.2147, 0.5], ["Ga", "2a", 0, 0, 0], ["B", "4g", 0.3742, 0.8742, 0]], "relaxed_in": "r²SCAN", "starting_structure": "a calculated one from the Materials Project"}, "values": {"plasma_frequency_eV": 4.6, "rms_fermi_velocity_1e5_m_per_s": 6.59, "resistivity_times_mean_free_path_1e-16_ohm_m2": 16.7, "lowest_plasma_frequency_eV": 3.89, "highest_plasma_frequency_eV": 5.75, "resistivity_times_mean_free_path_along_best_axis_1e-16_ohm_m2": 11.1, "resistivity_times_mean_free_path_along_worst_axis_1e-16_ohm_m2": 22.2}, "ground_state": {"method": "r²SCAN", "program": "dft", "energy_above_hull_meV_per_atom": 0, "magnetic_order": "none"}, "notes_on_the_results": {"notes": ["The plasma frequency is 3.89 eV in the ab plane and 5.75 along c, with a root mean square of 4.60.", "The resistivity times λ is 22.2 × 10⁻¹⁶ Ω m² in the ab plane and 11.1 along c, with a harmonic mean of 16.7."]}, "run_times": {"this_property": ["r²SCAN single point with band energies, 10 runs (20 atoms, 162 k-points): from 12 s (bands at 45 k-points) to 46 s (bands at 690 k-points) on 16 vCPUs (AMD EPYC), summing to 4.8 min.", "BoltzTraP2, band interpolation and Boltzmann transport, 5 runs (20 atoms): from 4 s (10 bands, 45 irreducible k-points) to 17 s (12 bands, 1,380 irreducible k-points) on 4 vCPUs (Intel Xeon), summing to 41 s.", "Together these used 80 vCPU-minutes."]}}